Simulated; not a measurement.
{"formula": "Rb3Mg2SnF9", "space_group": "P-3m1", "property": "refractive index and optical absorption", "method": {"name": "r²SCAN by independent particles, moved to HSE06's gap, without excitons, local fields, phonons or spin–orbit coupling", "program": "dft", "known_error": "In our tests on 54 crystals with direct gaps over 1.2 eV, it missed the refractive index measured below the gap by 3% on average, while Abbe numbers were about a quarter too high, and absorption near the edge was often only half the measured."}, "notes": ["The onsets rest on HSE06's gap, which is too narrow in such halides, and leave out excitons, which lower a real edge and so take back part of that error. In our tests on five, that gap lay from 1.5 eV under the measured edge of absorption to 0.3 above it.", "The remaining notes are on the crystal's structure and ground state.", "The gap of a halide in r²SCAN is typically 25 to 35% too narrow, by our tests.", "With spin–orbit coupling a gap in r²SCAN is usually too narrow, so it needn't be nearer the real one than the gap without."], "caution": "Some of these results are doubtful; see the notes after them.", "values": {"refractive_index_at_long_wavelengths": 1.56, "electronic_permittivity": 2.44, "refractive_index_at_589_nm": 1.58, "refractive_index_at_589_nm_by_polarisation": {"across c": 1.59, "along c": 1.58}, "birefringence_at_long_wavelengths": 0.005, "birefringence_at_589_nm": 0.009, "abbe_number": 39, "onset_of_direct_absorption_at_1_per_μm_eV": 5.65, "onset_above_band_gap_eV": 0.06, "onset_of_direct_absorption_at_10_per_μm_eV": 5.65, "direct_absorption_at_589_nm_per_μm": 0, "efficiency_of_an_ideal_solar_cell_0.5_μm_thick_by_direct_absorption_percent": 0.0}, "structure": {"cell": {"a": 5.977, "c": 7.47}, "sites": [["Rb", "1a", 0, 0, 0], ["Rb", "2d", "1/3", "2/3", 0.3269], ["Mg", "2d", "1/3", "2/3", 0.8531], ["Sn", "1b", 0, 0, 0.5], ["F", "3e", 0.5, 0, 0], ["F", "6i", 0.1793, 0.8207, 0.6934]], "relaxed_in": "r²SCAN", "starting_structure": "a calculated one from the Alexandria database"}, "ground_state": {"method": "r²SCAN", "program": "dft", "energy_above_hull_meV_per_atom": 59, "magnetic_order": "none"}, "notes_on_the_results": {"notes": ["Every transition is moved up by 0.81 eV, which makes the least direct gap 5.65 eV, as in HSE06. The band gap in HSE06 is 5.59 eV, and without phonons nothing is absorbed between the two.", "The transition across r²SCAN's least direct gap, at M, is allowed: its Kane energy 2|p|²/m is 1.86 eV, as a mean over polarisations (2.8 across c and 0.01 along c).", "Some polarisation reaches 1 per μm at 5.65 eV, and at 5.78 eV all of them do, a spread of 0.12 eV. By axis, it is first reached at 5.65 eV across c and 5.78 eV along c.", "Up to 13 eV, the mean ε₂, smoothed by 0.1 eV, has 5 peaks, of which the lowest in energy and the most prominent are 3.3 at 5.8 eV, 2.9 at 6.1 eV, 1.3 at 8.9 eV and 1.5 at 9.9 eV.", "Spin–orbit coupling, which is left out, narrows the least direct gap by 0.06 eV, and may move the onsets by as much."]}, "run_times": {"this_property": ["HSE06 single point with band energies (15 atoms, 36 k-points, bands at 3 k-points): 18 s on 16 vCPUs (Intel Xeon).", "r²SCAN single point with independent-particle optics (15 atoms, 100 k-points, 111 bands, k·p interpolation between the k-points): 39 s on 4 vCPUs (Intel Xeon).", "r²SCAN single point with independent-particle optics (15 atoms, 100 k-points, 1 k-point for the optics, 31 empty bands): 18 s on 4 vCPUs (Intel Xeon).", "Together these used 8.6 vCPU-minutes."]}}